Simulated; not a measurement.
{"formula": "RhMoO4", "space_group": "I4_1md", "property": "a calculation that gave no result", "of": {"calculation": "magnetocrystalline anisotropy", "settings": {"functional": "r2SCAN", "self-consistent": false}}, "method": {"name": "magnetocrystalline anisotropy, for the crystal as relaxed in r²SCAN+U (U = 2.7 eV on Mo)", "program": "dft"}, "notes": ["The remaining notes are on the crystal's structure and ground state.", "The gap in r²SCAN+U may be too narrow, but a U on Mo or W can also open a gap in a crystal that is really a metal.", "r²SCAN+U can choose the wrong magnetic order, or give one to a crystal that really has none.", "A U can give moments to a compound with one d electron that really has none, as it does the metal SrVO₃, and VO₂, whose ions really pair."], "structure": {"cell": {"a": 6.477, "c": 6.234}, "sites": [["Rh", "4a", 0, 0, 0], ["Mo", "4a", 0, 0, 0.4927], ["O", "8b", 0, 0.1921, 0.2537], ["O", "8b", 0, 0.1999, 0.7506]], "relaxed_in": "r²SCAN+U (U = 2.7 eV on Mo)", "starting_structure": "a calculated one from the Alexandria database"}, "ground_state": {"method": "r²SCAN+U", "program": "dft", "energy_above_hull_meV_per_atom": 0, "magnetic_order": "antiferromagnetic"}, "notes_on_the_results": {"notes": ["The anisotropy is not settled, since second variation couldn't be solved, and self-consistent runs alone aren't made for an order of so low a symmetry. The finest k-mesh has 63 points, with a smearing of 0.05 eV."]}, "run_times": {"this_calculation": ["r²SCAN single point with force-theorem magnetic anisotropy, stopped by an error (24 atoms, 63 k-points, spin-polarised): 84 s on 16 vCPUs (AMD EPYC).", "r²SCAN single point (24 atoms, 63 k-points, spin-polarised): 31 s on 16 vCPUs (AMD EPYC).", "pymatgen, Ewald sums of magnetic dipoles: 1 s on 4 vCPUs (Intel Xeon).", "Together these used 31 vCPU-minutes."]}}